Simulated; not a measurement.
{"title": "the dangling bond of (*C)₃Si• taking F from XeF₂, on 4H-SiC(0001), with one H on each top Si atom", "sort": "a dangling bond's halogenation", "process": "chemical etching, by neutral molecules or atoms in a vacuum, with no ions, light or solvent", "equation": "(*C)₃Si• + XeF₂(g) → (*C)₃SiF + XeF(g)", "notation": "A star marks an atom that is bound to the rest of the solid, a dot a dangling bond, and (g) one molecule or atom in the gas.", "surface": "4H-SiC(0001), with one H on each top Si atom. On the reacting Si atom, H was taken off, which leaves a dangling bond.", "molecules": ["XeF₂, xenon difluoride"], "series": [{"series": "A dangling bond takes a halogen from a molecule (the surface: 4H-SiC(0001), with one H on each top Si atom; the site: 1; the atom's end groups: none; the atom's bonds to the solid: 3)", "what_changes": "the etchant", "here": "XeF₂"}, {"series": "A dangling bond takes a halogen from a molecule (the etchant: XeF₂; the atom's end groups: none; the atom's bonds to the solid: 3)", "what_changes": "the surface and its site", "here": "4H-SiC(0001), with one H on each top Si atom; site 1; (*C)₃Si"}], "method": {"slab": "The slab was cut from the bulk crystal, with 4 bilayers and an H-capped back. The lowest bilayer and its H are held. For this record DFT relaxed all but the 36 held atoms of the slab's 119 (Si₄₈C₄₈H₂₃), in a periodic cell of 10.65 by 10.65 Å at 120° (0.98 nm²) that is 27.5 Å high. The cell's sides and the held atoms' places were set beforehand, with our DFT code, another plane-wave PAW code.", "dft": "Plane-wave PAW DFT in VASP 6.6.1, with a cutoff of 500 eV, the Γ point alone, Gaussian smearing of 0.01 eV and a dipole correction. Each gas is one molecule in a box, at the same cutoff. The PAW datasets are VASP's C_GW_new, F_GW_new, H_GW, Si and Xe_GW, whose projectors are applied in real space on slabs. Structures were converged on r²SCAN+rVV10's own forces, to 0.03 eV/Å unless a doubt says otherwise, by our optimiser, in which a learned potential only chooses the next point. Each energy is then a single point from a fresh start, with its total moment held at a whole number. Where a closed shell on a slab had orbitals that polarise easily, or a narrow gap, a start with opposed moments was tried too, and a triplet if that won, if the gap was narrow or, in r²SCAN+rVV10, if one atom had filled and empty levels close together. A molecule with a small gap was tried at other total moments. Other methods began from r²SCAN+rVV10's moments, and on a slab kept an open shell's total. The lowest state is given, and that search can miss a lower one. The values in HSE06-D3(BJ), rev-vdW-DF2 and RPBE are such single points on r²SCAN+rVV10's structures, and not those methods' own minima or saddles. RPBE has no dispersion term, so can put a state that dispersion binds, as it does a large adsorbed molecule, far too high. Short launches in RPBE start each run, seed its spins, and print the charges of r²SCAN+rVV10's orbitals, which they then hold still. Their energies and forces, of which VASP can warn, aren't used. HSE06's exact exchange is on VASP's coarser grid (PRECFOCK = Fast), which by an estimate puts about 1% of such cases off by 0.02 to 0.05 eV, or over 10% of a small value.", "search": "Paths were searched with the potential PET-MAD (PET-MAD-S 1.6, learned from r²SCAN without spin), with D3(BJ) added. From 1 choice of reacting atoms it relaxed 80 poses with the bonds half made, tried to climb from 16 of them to saddles, and drove the bonds from 10 other starts, and found 10 paths, repeats included. One of the lowest paths was then tried in DFT. A lower path, or another reaction altogether, may exist. Any barrier between the gas and the path's start wasn't searched for in DFT. Beside those counts, a second search from 32 new starts, with another learned potential, offered DFT no further path. The lowest product was also sought by a second search, from new starts.", "clusters": "A value “on a cluster” is the slab's in HSE06-D3(BJ), plus the named method's less HSE06-D3(BJ)'s on C3H9F2SiXe, which is cut from each structure around the reacting atoms, with H on its 9 cut bonds. A gas is its own cluster. Those runs are PySCF's, all-electron and scalar-relativistic (X2C), with density fitting and no counterpoise correction. The functionals are in x2c-TZVPPall with added diffuse functions, and the VV10 and rVV10 terms are evaluated on densities that were converged without them. CCSD(T) is on restricted Hartree–Fock orbitals in x2c-TZVPPall, with a frozen core, and without the empty natural orbitals that MP2 and HSE06 hardly fill. MP2 adds those orbitals and the step to x2c-QZVPPall with diffuse functions, without extrapolating. Whatever the cluster leaves out, such as most of a molecule's binding by dispersion, stays the hybrid's. As a test of the cut, the change from r²SCAN+rVV10 to HSE06-D3(BJ) in the reaction energy differs by 0.02 eV between cluster and slab, or 0% of that value. In six steps of deposition, ωB97M-V's values on a cluster lay a mean 0.07 eV (6%) from its values on the whole slab in our DFT code, mostly binding more, and 0.19 eV (25%) for one adsorption.", "zero_point_terms": "They are harmonic, from the vibrations of 7 atoms at and around the reacting bonds, with all the others held. DFT's are from central differences of 0.03 Å, which soften the turning of an X–H, so that a free H₂'s or HF's reads up to about 200i cm⁻¹. "}, "known_errors": ["For five abstractions of H from silanes and germane by H or Br atoms in the gas, whose measured activation energies are 0.03 to 0.22 eV, r²SCAN+rVV10 and HSE06-D3(BJ) gave no barrier, and CCSD(T) on r²SCAN+rVV10's paths was 67% too low, so all missed our mark. These checks, and any counts of repeated searches, are from calculations in our DFT code, another code. The quickest 26 of 28 steps that were searched afresh in both codes had the same sort of outcome, though in one a search found only a part of the path. Their r²SCAN+rVV10 barriers and other energies differed by a mean 0.018 eV (under 2%), and by at most 0.05 eV but for two reaction energies (0.13 and 0.28 eV), whose searches probably found different products. The other 2 weren't compared.", "In a random 44 steps with a whole barrier, a harder search from another seed moved that by a mean 0.04 eV (3%), and lowered no highest saddle by over 0.05 eV, but in two it found only a barrier 0.3 or 0.5 eV (5 or 48%) higher. Of eight with a partial or stray path, it lowered one by 1.05 eV (75% of those barriers' mean). Of 11 with no barrier, it gave a saddle in one. ", "Energies are electronic ones, extrapolated to no smearing, with no zero-point, thermal or entropy terms and no spin–orbit coupling. They hold for this slab and coverage, and the slab's size wasn't varied for this case."], "doubts": ["Semilocal DFT spreads an unpaired electron too widely, which usually lowers a radical's barriers, and can remove them."], "reacting_bonds": {"mechanism_searched": "The reacting Si atom takes F from the molecule, whose rest leaves as a radical.", "site_and_mechanism": "directly", "bonds_to_form": ["Si85–F121"], "bonds_to_break": ["F121–Xe120"]}, "outcome": "No barrier was found along this path. DFT followed it downhill to the reacted state. It starts 0.41 eV below the reactants apart, with the gas's nearest atom 2.7 Å from one of the surface's. The step's largest rise is from the path's end to the products apart.", "values": [{"quantity": "barrier from the path's start to its end", "definition": "No saddle was found, in r²SCAN+rVV10. The other methods didn't test that.", "eV": {"r²SCAN+rVV10": 0.0}}, {"quantity": "largest rise", "definition": "Each method's own largest rise from one state to a later one, between the reactants and the products, among the states that it calculated. In r²SCAN+rVV10 it's from the path's end to the products apart.", "eV": {"r²SCAN+rVV10": 0.13, "CCSD(T) on a cluster": 0.16, "HSE06-D3(BJ)": 0.19, "rev-vdW-DF2": 0.13, "RPBE": 0.0, "ωB97M-V on a cluster": 0.18}, "agreement": "The slab's 3 methods with dispersion span 0.06 eV, or 46% of r²SCAN+rVV10's value.", "zero_point_term_to_add_eV": {"r²SCAN+rVV10": 0.0}}, {"quantity": "reaction energy", "definition": "The energy of the products apart less that of the reactants apart. It's negative where the step releases energy. The surface after was relaxed from this path's end, and may not be in its lowest form.", "eV": {"r²SCAN+rVV10": -4.09, "CCSD(T) on a cluster": -4.18, "HSE06-D3(BJ)": -4.16, "rev-vdW-DF2": -3.73, "RPBE": -3.63, "ωB97M-V on a cluster": -4.45}, "agreement": "The slab's 3 methods with dispersion agree on the sign, and span 0.43 eV, or 11% of r²SCAN+rVV10's value. RPBE, without dispersion, has the same sign as r²SCAN+rVV10.", "zero_point_term_to_add_eV": {"r²SCAN+rVV10": 0.01}}, {"quantity": "reaction energy before anything leaves", "definition": "The energy of the path's end less that of the reactants apart.", "eV": {"r²SCAN+rVV10": -4.23, "CCSD(T) on a cluster": -4.34, "HSE06-D3(BJ)": -4.35, "rev-vdW-DF2": -3.86, "RPBE": -3.6, "ωB97M-V on a cluster": -4.64}, "agreement": "The slab's 3 methods with dispersion agree on the sign, and span 0.49 eV, or 12% of r²SCAN+rVV10's value. RPBE, without dispersion, has the same sign as r²SCAN+rVV10.", "zero_point_term_to_add_eV": {"r²SCAN+rVV10": 0.02}}, {"quantity": "desorption energy of what leaves", "definition": "The energy of the products apart less that of the path's end. It includes the surface's relaxation afterwards, and no barrier to it was searched for.", "eV": {"r²SCAN+rVV10": 0.13, "CCSD(T) on a cluster": 0.16, "HSE06-D3(BJ)": 0.19, "rev-vdW-DF2": 0.13, "RPBE": -0.04, "ωB97M-V on a cluster": 0.18}, "agreement": "The slab's 3 methods with dispersion agree on the sign, and span 0.06 eV, or 46% of r²SCAN+rVV10's value. RPBE, without dispersion, has the opposite sign to r²SCAN+rVV10.", "zero_point_term_to_add_eV": {"r²SCAN+rVV10": 0.0}}], "notes": ["A separate search over sites and conformers found no product of this equation alone that lies more than 0.05 eV below this path's."], "states": {"about": "All of these are r²SCAN+rVV10's, unless a key names another method. An atom's number is its place in the cell, and a bonded neighbour is any atom within about 1.3 times the sum of the covalent radii, which at a saddle can be a mere contact. Energies count from the surface before the step, with any arriving gas far away. An atom's moment is that within its Voronoi cell. A slab's gap and edges are those of the whole thin slab at its k-points, surface states and underside included, so they aren't the material's own. Where a molecule has no bound empty level, its LUMO is a state of its box. The dipole is the whole cell's, and is positive where its positive end is on top. Bader's charges are from VASP's smooth valence density, in basins that critic2 found, and in tests lay up to 0.23 e from those of our DFT code (about 6% of Si's, and 10% of H's). ", "in_order": [{"state": "the surface before the step", "is": "a minimum", "bonded_neighbours_Å": {"Si85": "C82 1.88, C73 1.88, C83 1.88"}, "bader_charges_e": {"Si85": 2.06}, "moments_muB": {"cell": 1.0, "Si85": 0.64}, "gap_eV": {"r²SCAN+rVV10": 1.74, "HSE06-D3(BJ)": 2.21}, "band_edges_from_the_vacuum_eV": {"r²SCAN+rVV10": {"highest_filled": -5.37, "lowest_empty": -3.63}, "HSE06-D3(BJ)": {"highest_filled": -5.63, "lowest_empty": -3.42}}, "dipole_e_Å": -1.04}, {"state": "the arriving gas", "is": "a molecule of XeF₂", "lengths_Å": {"F121–Xe120": 2.0}, "bonded_neighbours_Å": {"Xe120": "F122 2.00, F121 2.00", "F121": "Xe120 2.00"}, "bader_charges_e": {"Xe120": 1.2, "F121": -0.6}, "homo_lumo_gap_eV": {"r²SCAN+rVV10": 4.63, "HSE06-D3(BJ)": 5.95}}, {"state": "the path's start", "is": "no minimum, but the point from which DFT's free relaxation began, as the potential's search placed it", "energy_eV": -0.41, "lengths_Å": {"Si85–F121": 2.7, "F121–Xe120": 2.16}}, {"state": "the path's end", "is": "a minimum", "energy_eV": -4.23, "lengths_Å": {"Si85–F121": 1.61, "F121–Xe120": 3.3}, "bonded_neighbours_Å": {"Si85": "F121 1.61, C82 1.86, C73 1.86, C83 1.86", "Xe120": "F122 2.34", "F121": "Si85 1.61"}, "bader_charges_e": {"Si85": 2.91, "Xe120": 0.38, "F121": -0.87}, "moments_muB": {"cell": 1.0, "F122": 0.6, "Xe120": 0.37}, "gap_eV": {"r²SCAN+rVV10": 0.88, "HSE06-D3(BJ)": 1.82}, "dipole_e_Å": -1.58}, {"state": "the surface after the step", "is": "a minimum", "lengths_Å": {"Si85–F121": 1.61}, "bonded_neighbours_Å": {"Si85": "F121 1.61, C82 1.86, C73 1.86, C83 1.86", "F121": "Si85 1.61"}, "bader_charges_e": {"Si85": 2.92, "F121": -0.86}, "gap_eV": {"r²SCAN+rVV10": 2.82, "HSE06-D3(BJ)": 3.42}, "band_edges_from_the_vacuum_eV": {"r²SCAN+rVV10": {"highest_filled": -6.31, "lowest_empty": -3.49}, "HSE06-D3(BJ)": {"highest_filled": -6.71, "lowest_empty": -3.29}}, "dipole_e_Å": -1.14}, {"state": "the leaving gas", "is": "a molecule of XeF", "bonded_neighbours_Å": {"Xe120": "F122 2.34"}, "bader_charges_e": {"Xe120": 0.37}, "moments_muB": {"molecule": 1.0, "F122": 0.61, "Xe120": 0.39}, "homo_lumo_gap_eV": {"r²SCAN+rVV10": 2.29, "HSE06-D3(BJ)": 3.51}}]}, "structures": {"about": "Positions in Å of the reacting groups and the atoms that hold them, with the vacuum along +z. The minima and saddles are r²SCAN+rVV10's. The slab is periodic in its plane, so two bonded atoms may be printed a cell apart.", "the path's start": "C73 -0.88 4.60 14.69; C82 -3.55 3.06 14.69; C83 -3.55 6.14 14.70; Si85 -2.66 4.59 15.28; Xe120 -2.81 5.38 19.91; F121 -2.63 4.43 17.98; F122 -3.00 6.36 21.73", "the path's end": "C73 -0.89 4.61 14.66; C82 -3.55 3.07 14.66; C83 -3.55 6.14 14.66; Si85 -2.66 4.61 15.23; Xe120 -3.25 6.04 19.75; F121 -2.66 4.61 16.84; F122 -3.33 7.46 21.60"}, "notes_on_the_results": {"doubts": ["It ends on a hexagonally stacked bilayer, which is one of this polytype's two sorts of terrace."]}, "run_times": ["search for the step's paths with the learned potential PET-MAD and D3(BJ) (122 atoms): 1,178 s on 16 vCPUs (AMD EPYC).", "starts for a second search with the learned potential PET-MAD and D3(BJ) (122 atoms): 411 s on 8 vCPUs (AMD EPYC).", "searches for saddles and their ends with a learned potential, and not DFT (122 atoms): 20 s on one shared H100.", "search for the lowest product with the learned potential PET-MAD and D3(BJ) (122 atoms): 108 s on 16 vCPUs (Intel Xeon).", "first guesses at the step's saddles with the learned potential PET-MAD and D3(BJ) (122 atoms): 297 s on 16 vCPUs (AMD EPYC).", "relaxations with a learned potential, and not DFT (120 atoms): 8 s on one shared H100.", "checks of the proposed structures with the learned potential PET-MAD and D3(BJ) (122 atoms): 48 s on 8 vCPUs (AMD EPYC).", "single points of a molecule or a capped cluster in HSE06-D3(BJ), ωB97M-V, r²SCAN+rVV10, in a triple-zeta basis, in PySCF, 5 runs (2 to 16 atoms): 37 to 376 s each on 8 vCPUs (AMD EPYC, Intel Xeon).", "CCSD(T) of a molecule or a capped cluster in a triple-zeta basis, with MP2 in a quadruple-zeta one, in PySCF, 2 runs (13 to 16 atoms): 183 to 4,789 s each on 16 vCPUs (AMD EPYC).", "CCSD(T) of a molecule or a capped cluster in a triple-zeta basis, with MP2 in a quadruple-zeta one, in PySCF, 3 runs (2 to 14 atoms): 26 to 85 s each on 8 vCPUs (AMD EPYC, Intel Xeon)."]}